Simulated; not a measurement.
{"formula": "C12H14O2S", "space_group": "P-1", "property": "electric field gradients and quadrupole couplings", "method": {"name": "r²SCAN+rVV10", "program": "dft", "known_error": "In our tests on 74 crystals, 83 quadrupole couplings of various elements lay typically 10% from the measured ones, and within 25% four times in five, though small ones can be far off."}, "notes": ["The gradients are for atoms at rest. Vzz is the tensor's principal value of largest size. A coupling is the size of eQVzz/h, for the isotope's tabulated quadrupole moment Q (Stone, IAEA, INDC(NDS)-0833, 2021). A site's number counts its element's sites in the structure's order.", "Our tests had no ²H. Where water or a CH₃, NH₃ or NH₄ group turns, a measured coupling is an average, and can be far smaller.", "The remaining notes are on the crystal's structure and ground state.", "In a crystal of molecules, the gap in r²SCAN+rVV10 was typically 35 to 45% narrower than by G₀W₀ in our tests."], "caution": "Some of these results are doubtful; see the notes after them.", "structure": {"cell": {"a": 7.868, "b": 8.568, "c": 8.653, "alpha": 97.72, "beta": 108.37, "gamma": 106.48}, "sites": [["C", "2i", 0.0092, 0.295, -0.0013], ["C", "2i", 0.0202, 0.832, 0.7728], ["C", "2i", 0.0749, 0.2978, 0.1701], ["C", "2i", 0.1493, 0.8342, 0.1193], ["C", "2i", 0.1793, 0.9632, 0.8889], ["C", "2i", 0.1976, 0.5501, 0.4161], ["C", "2i", 0.2386, 0.9608, 0.0587], ["C", "2i", 0.2463, 0.4421, 0.2925], ["C", "2i", 0.3126, 0.1164, 0.884], ["C", "2i", 0.3098, 0.0449, 0.5671], ["C", "2i", 0.3991, 0.6477, 0.8794], ["C", "2i", 0.437, 0.1941, 0.0453], ["H", "2i", 0.0294, 0.1714, 0.3601], ["H", "2i", 0.085, 0.3957, 0.9555], ["H", "2i", 0.0865, 0.5969, 0.3506], ["H", "2i", 0.1467, 0.4776, 0.4971], ["H", "2i", 0.1951, 0.8358, 0.2515], ["H", "2i", 0.1696, 0.9462, 0.5201], ["H", "2i", 0.2667, 0.6716, 0.8222], ["H", "2i", 0.3121, 0.52, 0.2222], ["H", "2i", 0.3237, 0.6584, 0.4966], ["H", "2i", 0.3332, 0.0985, 0.4649], ["H", "2i", 0.3536, 0.3934, 0.3633], ["H", "2i", 0.3843, 0.5802, 0.9752], ["H", "2i", 0.4233, -0.0019, 0.6255], ["H", "2i", 0.4173, 0.5681, 0.7807], ["O", "2i", 0.131, 0.2422, 0.6476], ["O", "2i", 0.3949, 0.1013, 0.1535], ["S", "2i", 0.3174, 0.2144, 0.7196]], "relaxed_in": "r²SCAN+rVV10", "starting_structure": "a measured one from the Crystallography Open Database"}, "values": {"sites": {"C1": {"Vzz_1e21_V_per_m2": 2.53, "asymmetry": 0.07}, "C2": {"Vzz_1e21_V_per_m2": 2.4, "asymmetry": 0.28}, "C3": {"Vzz_1e21_V_per_m2": 2.71, "asymmetry": 0.2}, "C4": {"Vzz_1e21_V_per_m2": 2.29, "asymmetry": 0.26}, "C5": {"Vzz_1e21_V_per_m2": 1.92, "asymmetry": 0.73}, "C6": {"Vzz_1e21_V_per_m2": 0.86, "asymmetry": 0.62}, "C7": {"Vzz_1e21_V_per_m2": -3.53, "asymmetry": 0.8}, "C8": {"Vzz_1e21_V_per_m2": -0.58, "asymmetry": 0.72}, "C9": {"Vzz_1e21_V_per_m2": 1.06, "asymmetry": 0.68}, "C10": {"Vzz_1e21_V_per_m2": 2.06, "asymmetry": 0.26}, "C11": {"Vzz_1e21_V_per_m2": 1.12, "asymmetry": 0.07}, "C12": {"Vzz_1e21_V_per_m2": -3.77, "asymmetry": 0.31}, "H1": {"Vzz_1e21_V_per_m2": 2.75, "asymmetry": 0.08, "isotope": "2H", "quadrupole_coupling_size_MHz": 0.19, "highest_NQR_line_MHz": 0.146}, "H2": {"Vzz_1e21_V_per_m2": 2.89, "asymmetry": 0.08, "isotope": "2H", "quadrupole_coupling_size_MHz": 0.2, "highest_NQR_line_MHz": 0.154}, "H3": {"Vzz_1e21_V_per_m2": 2.73, "asymmetry": 0.02, "isotope": "2H", "quadrupole_coupling_size_MHz": 0.189, "highest_NQR_line_MHz": 0.143}, "H4": {"Vzz_1e21_V_per_m2": 2.73, "asymmetry": 0.03, "isotope": "2H", "quadrupole_coupling_size_MHz": 0.188, "highest_NQR_line_MHz": 0.142}, "H5": {"Vzz_1e21_V_per_m2": 2.93, "asymmetry": 0.07, "isotope": "2H", "quadrupole_coupling_size_MHz": 0.202, "highest_NQR_line_MHz": 0.155}, "H6": {"Vzz_1e21_V_per_m2": 2.62, "asymmetry": 0.03, "isotope": "2H", "quadrupole_coupling_size_MHz": 0.181, "highest_NQR_line_MHz": 0.137}, "H7": {"Vzz_1e21_V_per_m2": 2.71, "asymmetry": 0.03, "isotope": "2H", "quadrupole_coupling_size_MHz": 0.188, "highest_NQR_line_MHz": 0.142}, "H8": {"Vzz_1e21_V_per_m2": 2.73, "asymmetry": 0.03, "isotope": "2H", "quadrupole_coupling_size_MHz": 0.189, "highest_NQR_line_MHz": 0.143}, "H9": {"Vzz_1e21_V_per_m2": 2.8, "asymmetry": 0.02, "isotope": "2H", "quadrupole_coupling_size_MHz": 0.194, "highest_NQR_line_MHz": 0.146}, "H10": {"Vzz_1e21_V_per_m2": 2.77, "asymmetry": 0.04, "isotope": "2H", "quadrupole_coupling_size_MHz": 0.192, "highest_NQR_line_MHz": 0.146}, "H11": {"Vzz_1e21_V_per_m2": 2.72, "asymmetry": 0.01, "isotope": "2H", "quadrupole_coupling_size_MHz": 0.188, "highest_NQR_line_MHz": 0.142}, "H12": {"Vzz_1e21_V_per_m2": 2.83, "asymmetry": 0.04, "isotope": "2H", "quadrupole_coupling_size_MHz": 0.196, "highest_NQR_line_MHz": 0.149}, "H13": {"Vzz_1e21_V_per_m2": 2.79, "asymmetry": 0.03, "isotope": "2H", "quadrupole_coupling_size_MHz": 0.193, "highest_NQR_line_MHz": 0.146}, "H14": {"Vzz_1e21_V_per_m2": 2.79, "asymmetry": 0.03, "isotope": "2H", "quadrupole_coupling_size_MHz": 0.193, "highest_NQR_line_MHz": 0.146}, "O1": {"Vzz_1e21_V_per_m2": 16.4, "asymmetry": 0.27, "Vzz_axis": "towards a neighbouring S", "isotope": "17O", "quadrupole_coupling_size_MHz": 10.1, "highest_NQR_line_MHz": 3.0}, "O2": {"Vzz_1e21_V_per_m2": 14.1, "asymmetry": 0.37, "Vzz_axis": "at 36° to its shortest bond (to C)", "isotope": "17O", "quadrupole_coupling_size_MHz": 8.75, "highest_NQR_line_MHz": 2.56}, "S": {"Vzz_1e21_V_per_m2": -20.1, "asymmetry": 0.18, "isotope": "33S", "quadrupole_coupling_size_MHz": 33.7, "highest_NQR_line_MHz": 16.9}}}, "ground_state": {"method": "r²SCAN+rVV10", "program": "dft", "energy_above_hull_meV_per_atom": 175, "magnetic_order": "none"}, "notes_on_the_results": {"notes": ["By Löwdin's projections, O1's p orbital along the axis of Vzz holds 1.37 electrons, and the two across it 1.80 each on average; O2's p orbital along the axis of Vzz holds 1.28 electrons, and the two across it 1.68 each on average. These counts move charge from anions to cations, so they compare only between sites with like neighbours, and to about 0.03 electron. In our tests such counts followed large changes of a gradient, but not always those of about 10%.", "Where the asymmetry is near 1, Vzz's sign and axis say little.", "The remaining notes are on the crystal's structure and ground state.", "Its volume ends 6% smaller than in the measured structure from which it began. The calculation leaves out thermal and zero-point expansion."]}, "run_times": {"this_property": ["r²SCAN+rVV10 single point with electric field gradients (58 atoms, 80 k-points): 19 s on 16 vCPUs (AMD EPYC).", "r²SCAN+rVV10 single point (58 atoms, 80 k-points): 37 s on 16 vCPUs (AMD EPYC).", "Together these used 15 vCPU-minutes."]}}